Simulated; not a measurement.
{"formula": "TaWMoMn", "space_group": "F-43m", "property": "relaxed structure and formation energy", "method": {"name": "r²SCAN", "program": "dft", "known_error": "On alloys and other crystals with few anions or none in our tests, it missed measured formation enthalpies by 0.05 eV per atom and volumes by 1.5% on average. Its competing phases and elements may have used any of our builds. Put on one zero, their energies agreed within 0.13 meV per atom in nine of ten, but about one magnetic run in fifty ended in another state."}, "notes": ["A learned potential took the relaxation's first steps, and DFT finished it. No distortion of lower symmetry was looked for, except any that an order of spins or orbitals brings, so the crystal may be unstable against one.", "The values with spin–orbit coupling rest on a further run, with no atom moved. All the others leave it out.", "The hull is built from a list of measured and predicted phases of these elements, in the same method. Most of those were relaxed by a learned potential and then loosely by DFT, which in a few left the potential's cell as it was.", "In our tests the cohesive energies of 22 transition metals missed by 0.4 eV per atom on average, and a compound carries its elements' errors in proportion.", "The states at the Fermi level are averaged over about 0.1 eV.", "Our list of phases has no other structure of this formula, so none was compared."], "values": {"formation_energy_eV_per_atom": 0.007, "energy_above_hull_meV_per_atom": 129, "cohesive_energy_eV_per_atom": 6.19, "band_gap_eV": 0.0, "states_at_fermi_level_per_eV_per_atom": 0.31, "unenhanced_sommerfeld_coefficient_mJ_per_K2_per_mol_of_atoms": 0.73, "density_g_per_cm3": 14.33, "volume_Å3_per_atom": 14.94, "magnetic_order": "none", "formation_energy_with_spin_orbit_eV_per_atom": 0.005, "band_gap_with_spin_orbit_eV": 0.0, "states_at_fermi_level_with_spin_orbit_per_eV_per_atom": 0.16, "dimensions_of_bonding": 3, "is_polar": false, "nearest_neighbours_Å": {"Ta–Mo": 2.69, "W–Mn": 2.69}, "neighbours": {"Ta": "4 Mo at 2.69 Å, 4 Mn at 2.69 Å and 6 W at 3.10 Å", "W": "4 Mn at 2.69 Å, 4 Mo at 2.69 Å and 6 Ta at 3.10 Å", "Mo": "4 Ta at 2.69 Å, 4 W at 2.69 Å and 6 Mn at 3.10 Å", "Mn": "4 W at 2.69 Å, 4 Ta at 2.69 Å and 6 Mo at 3.10 Å"}, "lowest_mixture_of_other_formulas": [{"formula": "Ta3W2Mo3", "space_group": "Immm", "share_of_atoms": 0.581, "formation_energy_eV_per_atom": -0.181, "structure_is_by_analogy": true}, {"formula": "Mn", "share_of_atoms": 0.25}, {"formula": "TaW5", "space_group": "Cmmm", "share_of_atoms": 0.097, "formation_energy_eV_per_atom": -0.076, "structure_is_from": "Alexandria"}, {"formula": "Ta2W3Mo4", "space_group": "P-3m1", "share_of_atoms": 0.073, "formation_energy_eV_per_atom": -0.131, "structure_is_from": "Alexandria"}], "energy_above_that_mixture_meV_per_atom": 129}, "structure": {"cell": {"a": 6.206}, "sites": [["Ta", "4a", 0, 0, 0], ["W", "4b", 0.5, 0.5, 0.5], ["Mo", "4c", 0.25, 0.25, 0.25], ["Mn", "4d", 0.75, 0.75, 0.75]], "relaxed_in": "r²SCAN", "before_relaxation": {"source": "a calculated one from the Alexandria database", "space_group": "F-43m", "cell": {"a": 6.241}, "sites": [["Ta", "4a", 0, 0, 0], ["W", "4b", 0.5, 0.5, 0.5], ["Mo", "4c", 0.25, 0.25, 0.25], ["Mn", "4d", 0.75, 0.75, 0.75]]}}, "notes_on_the_results": {"notes": ["The formation energy is relative to bcc Ta, bcc W, bcc Mo and antiferromagnetic δ-Mn (lower in r²SCAN than its usual form).", "No lower state came from starting with parallel or opposed spins."]}, "run_times": {"relaxation_and_ground_state": ["The learned potential PET-OMat, first guess at the structure, which DFT may not use (4 atoms): 7 s on 4 vCPUs (AMD EPYC).", "r²SCAN single point, 10 runs: from 5 s (4 atoms, 8×8×8 k-mesh, light settings) to 67 s (16 atoms, 128 k-points, spin-polarised, light settings) on 4 vCPUs (Intel Xeon), summing to 3.6 min.", "r²SCAN relaxation, 4 runs (4 atoms): from 9 s (9×9×9 k-mesh, 4 steps) to 19 s (8×8×8 k-mesh, spin-polarised, 7 steps) on 4 vCPUs (Intel Xeon), summing to 64 s.", "r²SCAN relaxation, 2 runs (8 atoms, 256 k-points, spin-polarised, 7 steps): 11 to 29 s each on 16 vCPUs.", "r²SCAN single point (4 atoms, 8×8×8 k-mesh, spin-polarised, light settings): 16 s on 4 vCPUs (Intel Xeon).", "r²SCAN single point with band energies, 4 runs (4 atoms, 9×9×9 k-mesh): from 8 s (bands at 19 k-points) to 16 s (bands at 379 k-points) on 4 vCPUs (Intel Xeon), summing to 43 s.", "r²SCAN single point with density of states (4 atoms, 13×13×13 k-mesh): 12 s on 4 vCPUs (Intel Xeon).", "r²SCAN+SOC single point with density of states (4 atoms, 13×13×13 k-mesh): 11 s on 16 vCPUs (Intel Xeon).", "Together these used 38 vCPU-minutes."]}}